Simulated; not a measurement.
{"formula": "Mn3Co8Si5", "space_group": "Pm-3m", "property": "optical response and colour of a metal", "method": {"name": "r²SCAN", "program": "dft", "known_error": "In our tests on 21 metals, its reflectance near 633 nm missed the measured one by 4 percentage points in the median, but by 19 to 28 in copper, TiN and AuAl₂, and in an earlier test by 38 in VN."}, "notes": ["The spectrum is that of independent particles, without local fields or spin–orbit coupling. The free electrons' damping isn't calculated, but taken as 0.1 eV. The transitions between bands are smeared by 0.1 eV, and their lifetimes, which would smooth peaks and dips, are left out.", "A reflectance is a flat surface's at normal incidence, and the colour is that of its mirror reflection in daylight. They and ε are means over polarisations. The film is free-standing and has that mean ε, and the sunlight is AM1.5G. The sphere is far smaller than the wavelength, and a value for a range is a mean over photon energy.", "These are the figures of the magnetic order that is given, and can change much with that order. The plasma energy and colour can be far off if the moments are false.", "The lowest plasmon is taken as the first energy at which ε₁ rises through zero with an ε₂ under 2, or under 5 if that zero is sharp. The strongest peak of energy loss can lie far higher. Over 8 eV ε₁ often grazes zero, so the plasmon can be many eV wide, and another zero could have counted. Its energy hasn't been tested against measurement.", "The remaining notes are on the crystal's structure and ground state.", "r²SCAN puts the magnetic metals Cr, Fe and Co too low in energy beside many of their compounds, so one that has been made can seem unstable, most of all where that element is among its competing phases.", "r²SCAN can give a metal moments that are too large, or that the real one lacks, and can choose the wrong order."], "structure": {"cell": {"a": 5.571}, "sites": [["Mn", "3c", 0, 0.5, 0.5], ["Co", "8g", 0.2446, 0.2446, 0.2446], ["Si", "1a", 0, 0, 0], ["Si", "1b", 0.5, 0.5, 0.5], ["Si", "3d", 0.5, 0, 0]], "relaxed_in": "r²SCAN", "starting_structure": "a calculated one, made by putting other elements into a structure from the Materials Project or the Crystallography Open Database and relaxing it with the learned potential PET-OMat"}, "values": {"unscreened_plasma_energy_of_free_electrons_eV": 3.76, "lowest_plasmon_eV": 21.43, "interband_onset_eV": null, "reflectance_percent": {"450 nm": 44, "550 nm": 40, "633 nm": 41, "650 nm": 39}, "permittivity_at_633_nm": {"ε1": 12, "ε2": 12}, "interband_ε2": {"0.5 eV": 65, "0.75 eV": 20, "1 eV": 12, "1.25 eV": 10, "1.5 eV": 8.2, "2 eV": 13, "3 eV": 23, "5 eV": 7.8}, "colour_CIELAB": {"L*": 70, "a*": 4, "b*": -4, "C*": 6}, "sunlight_absorbed_by_an_opaque_piece_percent": 52, "daylight_through_a_10_nm_film_percent": 32, "absorption_of_a_small_sphere_in_water_um2_per_um3": {"400 to 700 nm": 8.2, "700 to 1350 nm": 9.2}, "mean_interband_ε2_from_800_to_2500_nm": 18}, "ground_state": {"method": "r²SCAN", "program": "dft", "energy_above_hull_meV_per_atom": 5, "magnetic_order": "ferromagnetic"}, "notes_on_the_results": {"notes": ["The DFT code found the electrons' ground state again for the spectrum, with its own PAW datasets, at the structure that an earlier build had relaxed. The spectrum's ε₁ includes, at each photon energy, the part from the empty bands above those that are summed, and from the atoms' cores where their datasets allow that.", "The mean ε₁ first rises through zero at 1.31 eV, but with an ε₂ of 10 that is too damped to count as a plasmon. The lowest zero that is sharp, or has little loss, is the plasmon at 21.43 eV.", "Up to 8 eV, the mean ε₂ of the transitions between bands has a local peak of 24 at 3.1 eV. It is already over 1 at 0.3 eV, the lowest energy that is looked at, so no onset is given. A clear window, in which it stays under 1 just above the plasmon, is looked for only where the plasmon lies under 5 eV.", "Between 0.5 and 5 eV, a small sphere of it in water absorbs with its most prominent peak at 4.70 eV, where its cross-section for each volume is 53 μm² per μm³ and ε is −0.07 + 8.0i. The sphere's plasmon needs ε₁ near −3.5 and a small ε₂."]}, "run_times": {"this_property": ["r²SCAN single point with independent-particle optics (16 atoms, 500 k-points, 113 empty bands, k·p interpolation between the k-points, spin-polarised): 40 s on 16 vCPUs (Intel Xeon)."]}}